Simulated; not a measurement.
{"formula": "Sc5Co2IrIn2", "space_group": "P4/mbm", "property": "Mössbauer parameters", "of": {"nucleus": "193Ir"}, "method": {"name": "r²SCAN", "program": "dft", "known_error": "These runs use the DFT code's usual PAW data, as the ground state did."}, "notes": ["The hyperfine field rests on the calculated magnetic order, leaves out its orbital and dipolar parts, which can be as large, and isn't given as a value. It has hardly been tested at this nucleus, and may be several times off.", "Spin–orbit coupling is left out, which can move the gradients at and beside Ir and In. In our tests it moved some heavy elements' by next to nothing, and Bi's in Bi₂Se₃ by over half.", "The gradients are those of the magnetic state, whose order, uneven filling of the orbitals or slight distortion can give a site a gradient or an asymmetry that the structure's symmetry forbids.", "The remaining notes are on the crystal's structure and ground state.", "r²SCAN puts the magnetic metals Cr, Fe and Co too low in energy beside many of their compounds, so one that has been made can seem unstable, most of all where that element is among its competing phases.", "r²SCAN can give a metal moments that are too large, or that the real one lacks, and can choose the wrong order."], "values": {"sites": {"Ir": {"isomer_shift_mm_per_s": 2.06, "quadrupole_splitting_mm_per_s": -1.93, "Vzz_1e21_V_per_m2": -12.5, "asymmetry": 0.03, "Vzz_axis": "along c", "contact_hyperfine_field_T": null}}}, "structure": {"cell": {"a": 10.878, "c": 3.182}, "sites": [["Sc", "2c", 0, 0.5, 0.5], ["Sc", "8j", 0.0684, 0.1987, 0.5], ["Co", "4g", 0.3672, 0.8672, 0], ["Ir", "2a", 0, 0, 0], ["In", "4g", 0.1745, 0.6745, 0]], "relaxed_in": "r²SCAN", "starting_structure": "a calculated one from the Alexandria database"}, "ground_state": {"method": "r²SCAN", "program": "dft", "energy_above_hull_meV_per_atom": 136, "magnetic_order": "antiferromagnetic"}, "notes_on_the_results": {"notes": ["The parameters are for atoms at rest. Velocities are for the γ ray of 73 keV. The splitting has the sign of eQVzz, for the ground level's tabulated quadrupole moment Q of +751 mb (Stone, IAEA, INDC(NDS)-0833, 2021).", "At Ir the calculation gives a contact hyperfine field of zero.", "By Löwdin's projections in the DFT code, Ir's d orbitals hold 8.22 electrons, and dxy + dx²−y² − (dxz + dyz)/2 − dz² is +0.15, with z along the axis of Vzz. These counts move charge from anions to cations, so they compare only between sites with like neighbours, and to about 0.03 electron. A positive imbalance makes Vzz more positive, but uneven p orbitals, which aren't counted, often outweigh it.", "The isomer shift is against Ir metal, from the density at the nucleus by a straight line that is fitted to the measured shifts of 7 sites. So few sites make the known error itself unsure, and five of them are complex ions, which we calculated in salts of our own choice."]}, "run_times": {"this_property": ["r²SCAN single point with electric field gradients (20 atoms, 500 k-points, spin-polarised): 7.2 min on 16 vCPUs (Intel Xeon).", "r²SCAN single point with electric field gradients on a coarser k-mesh as a check (20 atoms, 256 k-points, spin-polarised): 3.9 min on 16 vCPUs (Intel Xeon).", "r²SCAN single point (20 atoms, 256 k-points, spin-polarised): 4.8 min on 16 vCPUs (Intel Xeon).", "Together these used 4.2 vCPU-hours."]}}